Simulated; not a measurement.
{"formula": "K4V2O7", "space_group": "C2/m", "property": "spin–orbit splittings at the band edges", "method": {"name": "r²SCAN with spin–orbit coupling", "program": "dft", "known_error": "In our tests on 11 semiconductors with no atom heavier than tellurium, r²SCAN's split-off energies were typically 5% under the measured ones (in Carrier and Wei, arXiv:cond-mat/0403409), while its gaps are usually too narrow, and its spin splittings have had only one test against measurement (Sakano et al., arXiv:1205.3005)."}, "notes": ["The bands, and so the gap, were made self-consistent with spin–orbit coupling, with no atom moved.", "The crystal has an inversion, which with time reversal keeps every level twofold, so no band's spins are split.", "Coordinates of k are in the reciprocal axes of the conventional cell.", "The remaining notes are on the crystal's structure and ground state.", "In a chromate or an alkali metal's vanadate, the gap in r²SCAN can be too wide, as four were by 15 to 23% in our tests."], "structure": {"cell": {"a": 10.324, "b": 6.2, "c": 7.211, "beta": 102.11}, "sites": [["K", "2a", 0, 0, 0], ["K", "2c", 0, 0, 0.5], ["K", "4i", 0.3236, 0, 0.3011], ["V", "4i", 0.3624, 0, 0.7975], ["O", "2b", 0, 0.5, 0], ["O", "4i", 0.2139, 0, 0.8587], ["O", "8j", 0.1198, 0.2781, 0.3289]], "relaxed_in": "r²SCAN", "starting_structure": "a calculated one from the Materials Project"}, "values": {"r²SCAN_gap_without_the_coupling_eV": 3.87, "r²SCAN_gap_with_the_coupling_eV": 3.87, "valence_top_at": "Γ", "conduction_bottom_at": "zone-boundary point k = (1, 0, 0)", "valence_spin_splitting_meV": 0, "valence_spin_splitting_coefficient_α_eV_Å": 0, "conduction_spin_splitting_meV": 0, "conduction_spin_splitting_coefficient_α_eV_Å": 0}, "ground_state": {"method": "r²SCAN", "program": "dft", "energy_above_hull_meV_per_atom": 0, "magnetic_order": "none"}, "notes_on_the_results": {"notes": ["Without the coupling, neither edge is a threefold level that lies clear of the other bands, so no split-off energy is given."]}, "run_times": {"this_property": ["r²SCAN+SOC single point with band energies (13 atoms, 48 k-points, with a search for the band edges over many further k-points): 12 s on 16 vCPUs (AMD EPYC)."]}}